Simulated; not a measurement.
{"formula": "Na2PbCl6", "space_group": "R-3", "property": "Bader charges", "method": {"name": "r²SCAN+rVV10, with Bader's analysis of the density", "program": "our DFT code", "known_error": "In our tests on over 100 crystals, our DFT code's and VASP's mean charges of an element differed by 0.01 e in the median, and by about 0.3 e at most, in perchlorates, where our DFT code's match a calculation with all the electrons."}, "notes": ["A Bader charge is not an oxidation state: in a salt it's usually smaller, and in an alloy it also counts how the atoms share the space.", "Our own script averages the atoms' charges, and gives any maximum of the density on a bond between two like atoms of a non-metal or metalloid to those atoms.", "The values leave out spin–orbit coupling.", "The remaining notes are on the crystal's structure and ground state.", "The gap of a halide in r²SCAN+rVV10 is typically 25 to 35% too narrow, by our tests."], "structure": {"cell": {"a": 6.847, "c": 17.263}, "sites": [["Na", "6c", 0, 0, 0.3221], ["Pb", "3a", 0, 0, 0], ["Cl", "18f", 0.0213, 0.317, 0.0838]], "relaxed_in": "r²SCAN+rVV10", "starting_structure": "a calculated one, made by putting other elements into a structure from the Materials Project or the Crystallography Open Database and relaxing it with the learned potential PET-OMat"}, "values": {"mean_charges_e": {"Na": 0.88, "Pb": 1.75, "Cl": -0.59}, "mean_basin_volumes_Å3": {"Na": 9.3, "Pb": 16.4, "Cl": 32.8}}, "ground_state": {"method": "r²SCAN+rVV10", "program": "our DFT code", "energy_above_hull_meV_per_atom": 21, "magnetic_order": "none"}, "run_times": {"this_property": ["Our DFT code, r²SCAN+rVV10 single point with Bader charges (9 atoms, 6×6×6 k-mesh): 21 s on 4 vCPUs (Intel Xeon)."]}}